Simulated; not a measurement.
{"formula": "SrPtGa4", "space_group": "Cmcm", "property": "orbital make-up of the electronic states", "method": {"name": "r²SCAN, with Löwdin's projections of the states", "program": "our DFT code", "known_error": "In our tests on 61 crystals, our DFT code and VASP agreed within 0.05 eV on a centre and 1 point on a share nine times in ten, but another choice of orbitals often changes a share by 10 to 60% of itself, and typically moves a centre by 0.1 eV, or by 0.3 for an early metal's d and 0.7 for a metal's p."}, "notes": ["Our DFT code projects the states on free atoms' orbitals, made orthogonal by Löwdin's method, and our own script averages over energy, so counts and shares are approximate.", "A shell's centre is the mean energy of the middle 80% of its filled states, over all its element's atoms, and its marks are the means around their 10% and 90% points. Its count includes its share of the bonds, so a formally empty shell has one too.", "Energies are from the Fermi level, and states are counted down to −12 eV, or −17 for Ga 4s and Ga 4p. A shell may have gaps between its marks, so its centre is a mean and needn't be a level. Weight in a distant band can pull a mark far out, and the centre too.", "Densities of states are of both spins, and are converged to about 5%, except beside narrow peaks and in dips. Those at the Fermi level are averaged over about 0.1 eV, so beside a steep edge they take in its tail.", "The rest of the states lies in shells that aren't named, such as most elements' outer s, or in no orbital, as between the atoms. Most metals' empty p shells aren't projected on, so their neighbours' counts and shares take in part of that weight.", "The empty d shell of Sr is projected on for the shares, and not for the counts.", "The d shell of Sr is wide enough to take in part of the neighbours' states, so its weight at the Fermi level can be too high.", "These states are calculated without spin–orbit coupling, which would split Pt 5d."], "structure": {"cell": {"a": 4.345, "b": 16.029, "c": 6.758}, "sites": [["Sr", "4c", 0, 0.3775, 0.25], ["Pt", "4c", 0, 0.7195, 0.25], ["Ga", "4a", 0, 0, 0], ["Ga", "4c", 0, 0.5656, 0.25], ["Ga", "8f", 0, 0.1834, 0.0526]], "relaxed_in": "r²SCAN", "starting_structure": "a calculated one from the Alexandria database"}, "values": {"filled_shells": {"Pt 5d": {"electrons_per_atom": 9.0, "centre_eV": -3.96, "lower_mark_eV": -5.8, "upper_mark_eV": -2.2}, "Ga 4s": {"electrons_per_atom": 1.2, "centre_eV": -6.04, "lower_mark_eV": -9.2, "upper_mark_eV": -1.8}, "Ga 4p": {"electrons_per_atom": 2.1, "centre_eV": -3.15, "lower_mark_eV": -7.7, "upper_mark_eV": -0.5}}, "states_at_the_fermi_level_per_eV_per_atom": 0.28, "mean_states_per_eV_per_atom_in_ranges_from_the_fermi_level": {"−1.5 to 0 eV": 0.44, "−0.3 to 0 eV": 0.34, "0 to 0.3 eV": 0.28, "0 to 1.5 eV": 0.3}, "shares_at_the_fermi_level_percent": {"Ga 4p": 58, "Sr 4d": 16, "Ga 4s": 12, "Pt 5d": 10, "the rest": 4}, "states_at_the_fermi_level_per_eV_per_atom_of_its_element": {"Sr 4d": 0.27, "Pt 5d": 0.17, "Ga 4s": 0.052, "Ga 4p": 0.24}}, "ground_state": {"method": "r²SCAN", "program": "our DFT code", "energy_above_hull_meV_per_atom": 79, "magnetic_order": "none"}, "notes_on_the_results": {"notes": ["Within 1.5 eV of the Fermi level the density of states, per eV and atom and averaged over about 0.1 eV, is highest (0.51) at −0.95 eV. Within 1.5 eV of the Fermi level it is lowest (0.26) at +0.60 eV."]}, "run_times": {"this_property": ["Our DFT code, r²SCAN single point with density of states, 2 runs (12 atoms, 486 k-points, 2,560-point k-mesh for the density of states): 52 to 63 s each on 16 vCPUs (AMD EPYC).", "Of these, the runs added for the analysis of the shells (methods run: r²SCAN) used 14 vCPU-minutes.", "Of these, the runs added for the analysis of the Fermi level (methods run: r²SCAN) used 17 vCPU-minutes.", "A calculation may also rest on runs that weren't added for it."]}}